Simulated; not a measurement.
{"formula": "KNiF3", "space_group": "Pm-3m", "property": "relaxed structure and ground state", "method": {"name": "r²SCAN+D4", "program": "dft", "in_general": "The crystal is relaxed with density functional theory in a plane-wave PAW code, using r²SCAN+D4, with spin. That is r²SCAN, a meta-GGA functional, with the D4 correction for dispersion forces. DFT starts from a learned potential's guess (PET-MAD or PET-OMat) where that lies near the starting structure, and from the starting structure too where the guess goes far. A few collinear magnetic orders are tried wherever a moment survives, and the relaxation keeps the starting symmetry unless such an order lowers it. All this is at 0 K, for perfectly ordered crystals, without zero-point energy, spin–orbit coupling or a Hubbard U. D4 adds an attraction between pairs of atoms, whose strength goes by their elements, their numbers of neighbours and their estimated charges, and a term for triples. For many elements the pairs' strength can change abruptly with the number of neighbours, which put steps of up to 40 meV per atom in the energies of their measured crystals as we scaled the cells. Such steps turned up with Be, Na, Mg, K, Ca, Cr, Mn, Fe, Co, Ni, Rb, Sr, Tc, Ru, Pd, In, Sn, Cs, Ba, Eu, Re, Os, Tl and Pb, though seldom with some of them. Smaller ones, of up to about 7 meV per atom, also turned up with some of the other elements, most often Mo and W."}, "notes": ["The dispersion term of r²SCAN+D4 can change abruptly with an atom's number of neighbours. As we scaled measured crystals' cells, this put steps of up to 12 meV per atom in the energies of some with K, and of up to 12 meV per atom in the energies of some with Ni. We didn't check this crystal or its elements' references for such a step. One could make its cell and energy wrong."], "structure": {"cell": {"a": 4}, "sites": [["K", "1a", 0, 0, 0], ["Ni", "1b", 0.5, 0.5, 0.5], ["F", "3c", 0, 0.5, 0.5]], "relaxed_in": "r²SCAN+D4", "starting_structure": "a measured one from the Crystallography Open Database", "before_relaxation": {"space_group": "Pm-3m", "cell": {"a": 4}, "sites": [["K", "1a", 0, 0, 0], ["Ni", "1b", 0.5, 0.5, 0.5], ["F", "3c", 0, 0.5, 0.5]]}}, "values": {"volume_Å3_per_atom": 12.8, "density_g_per_cm3": 4.01, "formation_energy_eV_per_atom": -2.651, "band_gap_eV": 3.25, "least_direct_gap_eV": 3.26, "magnetic_order": "antiferromagnetic", "net_spin_moment_μB_per_formula_unit": 0.0, "largest_atomic_spin_moment_μB": 1.68}, "measured": ["Measured at an unlisted temperature: a = 4.000 Å (Wyckoff, The Structure of Crystals, second edition, 1931; COD 5910032). Cells that old were often given in kX units, and so may be 0.2% too short. The relaxed volume is the same."], "notes_on_the_results": {"notes": ["Relaxed KNiF₃: space group Pm-3m, 5 atoms in the primitive cell, 12.80 Å³ per atom, 4.01 g/cm³", "Neighbours: K has 12 F at 2.83 Å [KF₁₂ cuboctahedron]. Ni has 6 F at 2.00 Å [NiF₆ octahedron]. F has 2 Ni at 2.00 Å (180° apart) and 4 K at 2.83 Å. The shortest K–Ni distance is 3.46 Å.", "Formation energy: −2.651 eV per atom, from bcc K (space group Im-3m), ferromagnetic fcc Ni (space group Fm-3m) and F₂ molecules.", "Magnetism: antiferromagnetic, with no net moment. Spins are opposed in all of the Ni–Ni pairs at 4.00 Å and in none at 5.66 Å. The spins form alternating (111) layers, 2.3 Å apart. The pairs that F bridges at over 140° are Ni–F–Ni at 4.00 Å (180°), all opposed. The moments within atomic spheres, whose radii are about 0.4 of each atom's shortest bond and so grow with it, are Ni ±1.68 μB.", "This is the lowest state found from five collinear starts. On the structure relaxed from parallel spins, rougher runs with fewer k-points give the states these energies in meV per Ni, by the share of Ni–Ni pairs that are opposed: this order (all at 4.00 Å), −115; 2/3 at 4.00 Å, −79; 1/3 at 4.00 Å, −41; parallel, 0. With the full k-points, and relaxed only where that promised a gain, this state lies 115 meV per Ni below parallel spins. Relaxing this order promised next to no gain, so its structure is the one to which the parallel start relaxed. The list leaves out the state without moments, which lies at +1368.", "Band gap (r²SCAN+D4): 3.25 eV, indirect. The least direct gap is 3.26 eV. That is in the zone of the magnetic cell, which is twice as large as the crystal's primitive cell and folds its bands."]}, "run_times": {"this_calculation": ["r²SCAN+D4 single point, 10 runs: from 3 s (5 atoms, 5×5×5 k-mesh, light settings) to 7 s (5 atoms, 108 k-points, spin-polarised, light settings) on 4 vCPUs, summing to 45 s.", "r²SCAN+D4 relaxation (5 atoms, 128 k-points, spin-polarised, 5 steps): 6 s on 4 vCPUs (AMD EPYC).", "r²SCAN+D4 single point with band energies, 2 runs (10 atoms, 7×7×7 k-mesh, spin-polarised): 10 s (bands at 6 k-points) and 17 s (bands at 33 k-points) on 4 vCPUs (Intel Xeon).", "Together these used 5.2 vCPU-minutes."]}}